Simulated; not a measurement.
{"property": "how strain changes a point defect's energies", "host": "fcc Au", "formula": "Au", "defect": "Ru on a site of Au", "symbol": "Ru_Au", "method": "Plane-wave PAW DFT, in a supercell of 108 sites with 6×6×6 k-points, Methfessel–Paxton smearing of 0.2 eV and the defect's own symmetry, at 0 K and without vibrations, dispersion or spin–orbit coupling. It started on that site and was rattled and relaxed, and no other site was searched. PBEsol relaxed the atoms to 0.005 eV/Å without strain, and to 0.01 at each strain of the series. r²SCAN and RPBE each moved the atoms again, without strain. Each method has its own lattice and elastic constants, and its cutoff's middle is 390 eV in PBEsol, 450 eV in r²SCAN and 390 eV in RPBE. Each relaxed cell was searched for lower electronic states of that symmetry. A strained one starts from the unstrained structure and magnetic order, so another form may come lower under strain. Dipoles come from the stress less the perfect supercell's, averaged over the defect's own symmetry.", "known_error": "On about 4×4×4 k-points the main method (PBEsol, or RPBE in Fe, Co and Ni) missed 63 measured volumes of solutes and vacancies in elemental metals by just over 25% of their mean size on average, with every clear sign right, which narrowly fails a mark that was set beforehand. It was worst in iron and for both vacancies that were checked, whose contractions came out about twice the measured ones. No compound was checked. The series' departures from straight lines depend on the k-mesh, and are unsure.", "definitions": "Strain and stress are positive in tension. The conventional cell's a lies along x and its b in the plane of x and y, and tensors are listed as xx, yy, zz, yz, xz and xy. The elastic dipole is minus the formation energy's slope in the strain, with the atoms' chemical potentials fixed. The relaxation volume is that energy's slope in the pressure, where 1 Å³ is 6.24 meV/GPa. It's the crystal's change of volume at a fixed number of sites. An atom's listed neighbours are only its nearest, and may leave out bonds that are over about a tenth longer. Under biaxial strain the crystal is a film on the named plane with a free face, and under uniaxial stress a bar along the named direction with free sides, both by linear elasticity.", "notes": [], "host_crystal": {"space_group": "Fm-3m", "a_b_c_Å": {"PBEsol": [4.083, 4.083, 4.083], "r²SCAN": [4.124, 4.124, 4.124], "RPBE": [4.198, 4.198, 4.198]}, "volume_per_atom_Å3": {"PBEsol": 17.01, "r²SCAN": 17.54, "RPBE": 18.5}, "bulk_modulus_GPa": {"PBEsol": 175, "r²SCAN": 154, "RPBE": 121}, "elastic_constants_in_PBEsol_GPa": {"C11": 193, "C12": 166, "C44": 34}}, "structure_in_PBEsol": {"point_group_within_0.04_Å": "m-3m", "in_words": "One Ru has 12 Au at 2.85 Å, and lies on a site of Au, which in the perfect crystal has 12 neighbours at a mean 2.89 Å.", "nearest_atoms_Å": ["Ru 0.00 0.00 0.00", "Au 2.01 2.01 0.00", "Au 2.01 0.00 2.01", "Au 2.01 0.00 -2.01", "Au -2.01 2.01 0.00", "Au -2.01 -2.01 0.00", "Au 0.00 -2.01 -2.01", "Au -2.01 0.00 2.01", "Au 0.00 2.01 2.01", "Au 0.00 -2.01 2.01", "Au 2.01 -2.01 0.00", "Au -2.01 0.00 -2.01", "Au 0.00 2.01 -2.01"]}, "change_in_the_cell's_moment_μB": {"PBEsol": 0.0, "r²SCAN": 1.8, "RPBE": 0.0}, "guest's_moment_μB": {"PBEsol": 0.0, "r²SCAN": 1.8, "RPBE": 0.0}, "Bader_charges_and_volumes_in_PBEsol": "Ru +0.32 e and 15.0 Å³", "elastic_dipole_eV": {"PBEsol": [-3.8, -3.8, -3.8, 0.0, 0.0, 0.0], "r²SCAN": [-2.2, -2.2, -2.2, 0.0, 0.0, 0.0], "RPBE": [-3.4, -3.4, -3.4, 0.0, 0.0, 0.0]}, "relaxation_volume_Å3": {"PBEsol": -3.5, "r²SCAN": -2.3, "RPBE": -4.4}, "slopes_of_the_formation_energy": {"meV_per_%_of_biaxial_strain": {"(1 1 1)": {"PBEsol": 24, "r²SCAN": 12, "RPBE": 19}}, "meV_per_%_of_strain_under_uniaxial_stress": {"[1 0 0]": {"PBEsol": 3, "r²SCAN": 1, "RPBE": 3}}}, "agreement_of_the_methods": "Each of the defect's volumes and slopes has 3 methods. Of the 2 that aren't close to zero, they agree on every sign, and their range is a median 49% of the largest size.", "series_in_PBEsol": {"hydrostatic_pressure": {"volume_change_%": [-1.5, 0.0, 1.5], "pressure_GPa": [2.75, 0.0, -2.5], "defect": {"change_in_formation_energy_meV": [-58, 0, 55], "mean_distance_from_Ru_to_its_12_nearest_Au_Å": [2.832, 2.845, 2.857]}}, "biaxial_strain_on_(1 1 1)": {"strain_%": [-2.0, -1.0, 0.0, 1.0, 2.0], "stress_GPa": [-4.1, -1.83, 0.0, 1.45, 2.59], "volume_change_per_unit_strain": 0.62, "defect": {"change_in_formation_energy_meV": [-70, -35, 0, 16, 40], "mean_distance_from_Ru_to_its_12_nearest_Au_Å": [2.834, 2.839, 2.845, 2.849, 2.854]}}, "uniaxial_stress_along_[1 0 0]": {"strain_%": [-1.0, 0.0, 1.0], "stress_GPa": [-0.35, 0.0, 0.42], "volume_change_per_unit_strain": 0.07, "defect": {"change_in_formation_energy_meV": [-3, 0, 0], "mean_distance_from_Ru_to_its_12_nearest_Au_Å": [2.844, 2.845, 2.845]}}}, "run_times": ["PBEsol relaxation, in the DFT code (108 atoms): 86 s on 32 vCPUs (Intel Xeon).", "PBEsol relaxation and search for lower states of the perfect supercell, in the DFT code (108 atoms): 96 s on 32 vCPUs (Intel Xeon).", "PBEsol relaxation and search for lower states, in the DFT code (108 atoms): 333 s on 32 vCPUs (AMD EPYC 9755).", "PBEsol relaxations and searches for lower states under strain of the perfect supercell, in the DFT code, 3 runs (108 atoms): 174 to 736 s each on 32 vCPUs (AMD EPYC).", "PBEsol relaxations and searches for lower states under strain, in the DFT code, 3 runs (108 atoms): 698 to 4,911 s each on 32 vCPUs (AMD EPYC 9755, Intel Xeon).", "r²SCAN relaxation and search for lower states of the perfect supercell, in the DFT code (108 atoms): 199 s on 32 vCPUs (AMD EPYC).", "r²SCAN relaxation and search for lower states, in the DFT code (108 atoms): 557 s on 32 vCPUs (Intel Xeon).", "RPBE relaxation and search for lower states of the perfect supercell, in the DFT code (108 atoms): 80 s on 32 vCPUs (AMD EPYC).", "RPBE relaxation and search for lower states, in the DFT code (108 atoms): 317 s on 32 vCPUs (AMD EPYC)."]}